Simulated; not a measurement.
{"formula": "YCo2As2", "space_group": "P4/nmm", "property": "magnetocrystalline anisotropy and orbital moments", "method": {"name": "r²SCAN with spin–orbit coupling, in the projected form, by second variation, summed by tetrahedra", "program": "dft", "known_error": "On 20 ferromagnetic metals in our tests, given their measured structures and orders, it had the measured easy direction for 16 and the anisotropy constant within a factor of two for 10, but another order can reverse its sign. r²SCAN has no unique form for spins that can tilt. On 60 random magnets with small cells, in the DFT code but with smearing, older PAW data and coarser k-meshes, the spin–orbit part in its multicollinear form, which we trust less, differed from the projected form's by a median of 21%, and had the other sign for 6. In the projected form, second variation came within 10% of self-consistent runs for 56 of the 58 of those that had both."}, "notes": ["The anisotropy is for 0 K, and includes the dipolar energy. We haven't tested the orbital moments against measurements.", "An element's sites are numbered as they come in the structure.", "The remaining notes are on the crystal's structure and ground state.", "r²SCAN puts the magnetic metals Cr, Fe and Co too low in energy beside many of their compounds, so one that has been made can seem unstable, most of all where that element is among its competing phases.", "r²SCAN can give a metal moments that are too large, or that the real one lacks, and can choose the wrong order."], "caution": "The crystal's structure or ground state is in some doubt; see the notes after the results.", "structure": {"origin_choice": 2, "cell": {"a": 4.093, "c": 9.243}, "sites": [["Y", "2c", 0.25, 0.25, 0.2519], ["Co", "2a", 0.75, 0.25, 0], ["Co", "2c", 0.25, 0.25, 0.6144], ["As", "2b", 0.75, 0.25, 0.5], ["As", "2c", 0.25, 0.25, 0.8667]], "relaxed_in": "r²SCAN", "starting_structure": "a calculated one from the Alexandria database"}, "values": {"anisotropy_constant_MJ_per_m3": -0.37, "anisotropy_energy_meV_per_magnetic_atom": -0.18, "easy_plane_at_right_angles_to": "c", "direction_is_clear_of_the_k_point_error": true, "spin_magnetisation_T": 0.12, "orbital_moments_μB": {"spins along c": {"Y": -0.003, "Co1": 0.047, "Co2": 0.001}, "spins along a": {"Y": -0.005, "Co1": 0.041, "Co2": 0.003}}}, "ground_state": {"method": "r²SCAN", "program": "dft", "energy_above_hull_meV_per_atom": 116, "magnetic_order": "ferromagnetic", "kind_of_order_is_decided_in_this_method": false}, "notes_on_the_results": {"notes": ["Spin–orbit coupling is added to the collinear state by second variation. In r²SCAN the spin moments within atomic spheres are Co1 0.96, Co2 −0.06 μB.", "The spins lie in the plane at right angles to c. Along c they cost 0.176 meV per magnetic atom more, so K = −0.365 MJ/m³, to within about 0.026 from the k-points and how they are summed.", "In meV per magnetic atom, the energy along a less that along c is made of −0.159 from spin–orbit coupling in second variation with smearing, −0.009 from removing the smearing and −0.008 from the dipolar fields between the atoms (without a sample's shape). Half the change in each element's spin–orbit energy is Y −0.011, Co −0.206, As +0.061. That splits what two elements cause together equally between them, and would add up to the first part if second order were exact.", "Orbital moments are means over a site's atoms, projected on orthogonalised (Löwdin) atomic orbitals, in second variation, and positive where parallel to the atom's spin.", "The anisotropy field 2|K|/M would be 7.4 T, but no field, magnetic hardness or energy product is given as a value where μ₀M is under 0.2 T.", "The dipolar part is summed over the spin density of the run without spin–orbit coupling. It leaves out each atom's field on itself, taking an atom to be all the points that lie nearest to it.", "In its projected form, r²SCAN sees the spin density only along the direction that is being tested, so a tilt of the spins away from that direction has no exchange field.", "The finest k-mesh has 2,592 points. The directions' energies are summed on it by tetrahedra, which have no smearing but converge more slowly with the k-mesh. The density, the spin and orbital moments and the elements' shares have a Gaussian smearing of 0.1 eV. The PAW data and the cutoff, of 561 eV, are the defaults of the DFT code.", "The remaining notes are on the crystal's structure and ground state.", "Another structure of this formula, one built by analogy with a form of CeCo₂As₂, in space group I4/mmm, lies 13 meV per atom below the crystal.", "The magnetic order is undecided, since the lowest states are too close to rank with confidence."]}, "run_times": {"this_property": ["r²SCAN single point (10 atoms, 324 k-points, spin-polarised): 20 s on 4 vCPUs (Intel Xeon).", "NumPy and SciPy, dipolar sum over the spin density: 5 s on 4 vCPUs (Intel Xeon).", "r²SCAN single point with force-theorem magnetic anisotropy, continued from the converged state (10 atoms, 324 k-points, 2,592-point k-mesh for the non-self-consistent bands, spin-polarised): 3.5 min on 4 vCPUs (Intel Xeon).", "Together these used 15 vCPU-minutes."]}}